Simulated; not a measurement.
{"formula": "Sc2Ni3Ru", "space_group": "P6_3/mmc", "property": "Bader charges", "method": {"name": "r²SCAN, with Bader's analysis of the density", "program": "our DFT code", "known_error": "In our tests on over 100 crystals, our DFT code's and VASP's mean charges of an element differed by 0.01 e in the median, and by about 0.3 e at most, in perchlorates, where our DFT code's match a calculation with all the electrons."}, "notes": ["A Bader charge is not an oxidation state: in a salt it's usually smaller, and in an alloy it also counts how the atoms share the space.", "Our own script averages the atoms' charges, and gives any maximum of the density on a bond between two like atoms of a non-metal or metalloid to those atoms.", "Electrons between the atoms, as in an electride, count as an atom's unless the density has a maximum there."], "caution": "The crystal's structure or ground state is in some doubt; see the notes after the results.", "structure": {"cell": {"a": 4.837, "c": 8.34}, "sites": [["Sc", "4f", "1/3", "2/3", 0.0674], ["Ni", "6h", 0.8312, 0.6624, 0.25], ["Ru", "2a", 0, 0, 0]], "relaxed_in": "r²SCAN", "starting_structure": "a calculated one from the Alexandria database"}, "values": {"mean_charges_e": {"Sc": 1.52, "Ni": -0.64, "Ru": -1.11}, "mean_basin_volumes_Å3": {"Sc": 10.7, "Ni": 14.5, "Ru": 19.8}}, "ground_state": {"method": "r²SCAN", "program": "our DFT code", "energy_above_hull_meV_per_atom": 5, "magnetic_order": "ferromagnetic", "kind_of_order_is_decided_in_this_method": false}, "notes_on_the_results": {"notes": ["The remaining notes are on the crystal's structure and ground state.", "The magnetic order is undecided, since the lowest states are too close to rank with confidence. DFT often gives a metal weak moments that the real one lacks, so this one's may not be real."]}, "run_times": {"this_property": ["Our DFT code, r²SCAN single point with Bader charges (12 atoms, 600 k-points, spin-polarised): 39 s on 16 vCPUs (AMD EPYC)."]}}